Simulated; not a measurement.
{"formula": "KTl3Np2Te6", "space_group": "C2/m", "property": "orbital make-up of the electronic states", "method": {"name": "r²SCAN+rVV10, with Löwdin's projections of the states", "program": "our DFT code", "known_error": "In our tests on 61 crystals, our DFT code and VASP agreed within 0.05 eV on a centre and 1 point on a share nine times in ten, but another choice of orbitals often changes a share by 10 to 60% of itself, and typically moves a centre by 0.1 eV, or by 0.3 for an early metal's d and 0.7 for a metal's p."}, "notes": ["Our DFT code projects the states on free atoms' orbitals, made orthogonal by Löwdin's method, and our own script averages over energy, so counts and shares are approximate.", "A shell's centre is the mean energy of the middle 80% of its filled states, over all its element's atoms, and its marks are the means around their 10% and 90% points. Its count includes its share of the bonds, so a formally empty shell has one too.", "In reality the 5f states of Np are much changed by spin–orbit coupling and by correlation, which are left out, so their figures are only a rough guide.", "Densities of states are of both spins, and are converged to about 5%, except beside narrow peaks and in dips. Those at the Fermi level are averaged over about 0.1 eV, so beside a steep edge they take in its tail.", "The empty d shell of K isn't projected on, though those of Ca, Sr and Ba are. So the other atoms' figures take in part of that weight, and can read up to about a fifth higher than they would beside one of those three.", "The rest of the states lies in shells that aren't named, such as most elements' outer s, or in no orbital, as between the atoms. Most metals' empty p shells aren't projected on, so their neighbours' counts and shares take in part of that weight.", "The d shell of Np is wide enough to take in part of the neighbours' states, so its weight in the filled states and at the Fermi level can be too high.", "These states are calculated without spin–orbit coupling, which would split Te 5p and Tl 6p.", "The remaining notes are on the crystal's structure and ground state.", "A partly filled 5f shell has several states in r²SCAN, and a calculation can end in one that is up to 0.1 eV per atom above the lowest, with another gap and another ranking of the magnetic orders. In our tests, r²SCAN's volumes for metals with moments on uranium, plutonium or americium ran from 6% too small to 15% too large.", "The ground state's moments on neptunium are the spins alone, without the orbital moments that spin–orbit coupling brings. The real moments on neptunium, and their order, may be quite different, and in many such metals they vanish.", "DFT can miss strong correlation in the 5f bands of neptunium, so the real states at the Fermi level may be quite different.", "r²SCAN+rVV10 can give a metal moments that are too large, or that the real one lacks, and can choose the wrong order."], "caution": "The crystal's structure or ground state is in some doubt; see the notes after the results.", "values": {"filled_shells": {"K 3p": {"electrons_per_atom": 6.0, "centre_eV": -13.94, "lower_mark_eV": -14.0, "upper_mark_eV": -13.9}, "Tl 6s": {"electrons_per_atom": 1.8, "centre_eV": -4.88, "lower_mark_eV": -6.3, "upper_mark_eV": -1.0}, "Tl 6p": {"electrons_per_atom": 1.2, "centre_eV": null, "lower_mark_eV": null, "upper_mark_eV": -1.3}, "Np 6d": {"electrons_per_atom": 2.2, "centre_eV": null, "lower_mark_eV": null, "upper_mark_eV": -0.9}, "Np 5f": {"electrons_per_atom": 4.1, "centre_eV": -0.86, "lower_mark_eV": -1.7, "upper_mark_eV": -0.4}, "Te 5s": {"electrons_per_atom": 1.7, "centre_eV": -10.48, "lower_mark_eV": -11.3, "upper_mark_eV": -8.9}, "Te 5p": {"electrons_per_atom": 4.4, "centre_eV": -1.93, "lower_mark_eV": -3.8, "upper_mark_eV": -0.7}}, "states_at_the_fermi_level_per_eV_per_atom": 0.36, "mean_states_per_eV_per_atom_in_ranges_from_the_fermi_level": {"−1.5 to 0 eV": 1.01, "−0.3 to 0 eV": 0.42, "0 to 0.3 eV": 0.37, "0 to 1.5 eV": 0.42}, "shares_at_the_fermi_level_percent": {"Te 5p": 47, "Np 5f": 29, "Tl 6s": 11, "Np 6d": 6, "Tl 6p": 2, "Te 5s": 1, "the rest": 3}, "states_at_the_fermi_level_per_eV_per_atom_of_its_element": {"Tl 6s": 0.17, "Tl 6p": 0.026, "Np 6d": 0.14, "Np 5f": 0.64, "Te 5s": 0.006, "Te 5p": 0.34}}, "structure": {"cell": {"a": 20.579, "b": 4.389, "c": 9.756, "beta": 103.37}, "sites": [["K", "2a", 0, 0, 0], ["Tl", "2c", 0, 0, 0.5], ["Tl", "4i", 0.3387, 0, 0.1623], ["Np", "4i", 0.3297, 0, 0.6619], ["Te", "4i", 0.1726, 0, 0.5684], ["Te", "4i", 0.1739, 0, 0.1172], ["Te", "4i", 0.4836, 0, 0.7193]], "relaxed_in": "r²SCAN+rVV10", "starting_structure": "a calculated one from the Alexandria database"}, "ground_state": {"method": "r²SCAN+rVV10", "program": "our DFT code", "energy_above_hull_meV_per_atom": 71, "magnetic_order": "antiferromagnetic", "kind_of_order_is_decided_in_this_method": false}, "notes_on_the_results": {"notes": ["Part of Tl 6p lies far down, among the s bands, which pull its lower mark down to −10.6 eV, and can pull its centre too, which comes out at −3.78 eV, so neither is given as a value.", "Part of Np 6d lies far down, among the s bands, which pull its lower mark down to −10.2 eV, and can pull its centre too, which comes out at −2.99 eV, so neither is given as a value.", "Energies are from the Fermi level, and states are counted down to −12 eV, or −17 for K 3p, Tl 6s, Tl 6p, Np 6d, Te 5s and Te 5p. A shell may have gaps between its marks, so its centre is a mean and needn't be a level. Weight in a distant band can pull a mark far out, and the centre too.", "Within 1.5 eV of the Fermi level the density of states, per eV and atom and averaged over about 0.1 eV, is highest (1.87) at +1.30 eV. It stays above half of that from +1.23 to +1.43 eV. Unaveraged, it is under 0.002, as in a gap or a very light band, from about +0.69 to +1.24 eV.", "The remaining notes are on the crystal's structure and ground state.", "The magnetic order is undecided, since the lowest states are too close to rank with confidence."]}, "run_times": {"this_property": ["Our DFT code, r²SCAN+rVV10 single point with density of states (24 atoms, 192 k-points, 900-point k-mesh for the density of states, spin-polarised): 14 min on 16 vCPUs (Intel Xeon)."]}}